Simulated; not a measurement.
{"formula": "CuSbTe2", "space_group": "Pnma", "property": "spin–orbit splittings at the band edges", "method": {"name": "r²SCAN with spin–orbit coupling", "program": "dft", "known_error": "In our tests on 11 semiconductors with no atom heavier than tellurium, r²SCAN's split-off energies were typically 5% under the measured ones (in Carrier and Wei, arXiv:cond-mat/0403409), while its gaps are usually too narrow, and its spin splittings have had only one test against measurement (Sakano et al., arXiv:1205.3005)."}, "notes": ["The bands, and so the gap, were made self-consistent with spin–orbit coupling, with no atom moved.", "The crystal has an inversion, which with time reversal keeps every level twofold, so no band's spins are split.", "Coordinates of k are in the reciprocal axes of the conventional cell.", "The remaining notes are on the crystal's structure and ground state.", "r²SCAN+rVV10 puts Cu's and Ag's filled d levels too high, so such a compound's gap is typically 0.6 to 1.1 eV too narrow, and can close."], "caution": "Some of these results are doubtful; see the notes after them.", "values": {"r²SCAN_gap_without_the_coupling_eV": 0.44, "r²SCAN_gap_with_the_coupling_eV": 0.33, "valence_top_at": "near k = (0, 0.04, 0.5)", "conduction_bottom_at": "near k = (0.49, 0.43, 0.5)", "valence_spin_splitting_meV": 0, "valence_spin_splitting_coefficient_α_eV_Å": 0, "conduction_spin_splitting_meV": 0, "conduction_spin_splitting_coefficient_α_eV_Å": 0}, "structure": {"cell": {"a": 6.811, "b": 4.259, "c": 15.766}, "sites": [["Cu", "4c", 0.2373, 0.25, 0.1723], ["Sb", "4c", 0.2788, 0.25, 0.9442], ["Te", "4c", 0.1106, 0.25, 0.3253], ["Te", "4c", 0.3765, 0.25, 0.5979]], "relaxed_in": "r²SCAN+rVV10", "starting_structure": "a calculated one from the Alexandria database"}, "ground_state": {"method": "r²SCAN+rVV10", "program": "dft", "energy_above_hull_meV_per_atom": 22, "magnetic_order": "none"}, "notes_on_the_results": {"notes": ["In so narrow a gap the coupling may have inverted the bands, which this calculation doesn't check.", "Without the coupling, neither edge is a threefold level that lies clear of the other bands, so no split-off energy is given.", "The remaining notes are on the crystal's structure and ground state.", "Learned potentials relaxed some other structures of this formula and put them higher, and DFT didn't calculate them, so one may still be lower."]}, "run_times": {"this_property": ["r²SCAN single point, 2 runs (16 atoms): 23 s (84 k-points) and 25 s (24 k-points) on 4 vCPUs.", "r²SCAN single point with band energies, 3 runs (16 atoms, 48 k-points): from 29 s (bands at 91 k-points) to 44 s (bands at 40 k-points) on 16 vCPUs, summing to 1.7 min.", "r²SCAN single point with band energies (16 atoms, 48 k-points, bands at 10 k-points): 20 s on 4 vCPUs (AMD EPYC).", "r²SCAN+SOC single point with band energies (16 atoms, 32 k-points, with a search for the band edges over many further k-points): 37 s on 16 vCPUs (Intel Xeon).", "Together these used 42 vCPU-minutes."]}}